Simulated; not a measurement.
{"formula": "Ag2HgGeSe2S2", "space_group": "Fmm2", "property": "quasiparticle band gap", "method": {"name": "G₀W₀ from HSE06 with the DFT code's correction for the incomplete basis, without phonons or spin–orbit coupling, but for the values that name the coupling", "program": "The DFT code, with the basis correction from", "known_error": "In our tests on 27 compounds of Ag, G₀W₀ from HSE06 with the basis correction and the self-energy's diagonal alone missed 14 measured band gaps by 0.3 eV on average (by 11% in the median) and by 0.8 at worst, and was too wide in 13 and too narrow in 1. It lay from 0.01 eV above to 1.25 eV above the 13 measured optical gaps, which excitons can lower, and differed from them by 20% in the median. Spin–orbit coupling was included in 1 of those tests."}, "notes": ["For the gap with spin–orbit coupling, each band edge is moved as the coupling moves it in r²SCAN.", "Coordinates of k are in the reciprocal axes of the conventional cell."], "caution": "Some of these results are doubtful; see the notes after them.", "values": {"band_gap_eV": 1.19, "gap_type": "direct, or nearly so", "valence_top_at": "Γ", "conduction_bottom_at": "Γ", "least_direct_gap_eV": 1.19, "numerical_error_eV": 0.26, "quasiparticle_weight_at_valence_top": 0.76, "quasiparticle_weight_at_conduction_bottom": 0.79, "gap_between_the_same_states_in_HSE06_eV": 0.82, "gap_between_the_same_states_with_bare_exchange_eV": 6.2, "band_gap_with_spin_orbit_eV": 1.18, "least_direct_gap_with_spin_orbit_eV": 1.18}, "structure": {"cell": {"a": 8.003, "b": 8.258, "c": 11.81}, "sites": [["Ag", "8b", 0.25, 0.25, 0], ["Hg", "4a", 0, 0, 0.2383], ["Ge", "4a", 0, 0, 0.7311], ["Se", "8c", 0, 0.2259, 0.855], ["S", "8d", 0.2241, 0, 0.6176]], "relaxed_in": "r²SCAN+rVV10", "starting_structure": "a calculated one from the Open Quantum Materials Database"}, "ground_state": {"method": "r²SCAN+rVV10", "program": "dft", "energy_above_hull_meV_per_atom": 28, "band_gap_eV": 0.2, "band_gap_with_spin_orbit_eV": 0.19, "magnetic_order": "none"}, "notes_on_the_results": {"notes": ["Other k-points, in another valley or along a flat band, lie so near an edge in energy that whether the gap is direct is too close to tell. Taken at face value, the valence band is 0.04 eV lower at the zone-boundary point k = (1, 0, 0) than at Γ.", "On 64 k-points, with the screening and the empty bands cut off at 100 eV, G₀W₀'s gap is an unconverged 0.96 eV between the final edge states. Extrapolating the mesh, from 32 and 64 points, changes that by +0.06 eV. The DFT code's own correction for the incomplete basis, taken from two further runs on that finer mesh, one without it and one with it and with the program's own choice of bands and screening cutoff, changes it by +0.17 eV. The numerical error is about ±0.26 eV, mostly from the basis. The basis's share of that error isn't measured for this crystal, but is taken as 40% of the correction, and at least 0.25 eV.", "The compact d levels of Ag converge very slowly with the basis in GW, so where they form a band edge, the gap rests on the DFT code's correction for that basis, and may be off by a few tenths of an eV.", "Spin–orbit coupling changes r²SCAN's gap by under 0.02 eV.", "With the coupling, r²SCAN's least direct gap is 0.23 eV. Its bands are taken not to be inverted, since the states on the gap's two sides don't exchange their weights on the elements.", "As is usual, this G₀W₀ takes only the self-energy's diagonal, and linearises the quasiparticle equation. The weights Z are from the runs without the basis correction.", "The DFT code gives the quasiparticle levels and their correction for the basis, and our own scripts extrapolate them in k-points and interpolate them onto a denser mesh of k-points."]}, "run_times": {"this_property": ["G₀W₀@HSE06 quasiparticle energies with their ground state, 2 runs (8 atoms, 501 bands, 100 eV screening cutoff): 47 s (32 k-points) and 76 s (64 k-points) on 16 vCPUs (AMD EPYC).", "r²SCAN+rVV10 single point with band energies, 2 runs (8 atoms, 128 k-points): 13 s (bands at 2 k-points) and 14 s (bands at 17 k-points) on 4 vCPUs (AMD EPYC).", "G₀W₀@HSE06 quasiparticle energies without the basis correction, with their ground state (8 atoms, 64 k-points, 501 bands, 100 eV screening cutoff): 3.4 min on 4 vCPUs (Intel Xeon).", "G₀W₀@HSE06 quasiparticle energies with the basis correction, with their ground state (8 atoms, 64 k-points, 317 bands, 100 eV screening cutoff): 3.0 min on 4 vCPUs (Intel Xeon).", "r²SCAN single point, 2 runs (8 atoms): 12 s (4×4×4 k-mesh) and 18 s (200 k-points) on 4 vCPUs (AMD EPYC).", "r²SCAN single point with band energies, 3 runs (8 atoms, 128 k-points): from 12 s (bands at 8 k-points) to 35 s (bands at 110 k-points) on 4 vCPUs (AMD EPYC), summing to 59 s.", "r²SCAN+SOC single point with band energies, 2 runs (8 atoms, 75 k-points): 10 s (bands at 8 k-points) and 18 s (with a search for the band edges over many further k-points) on 16 vCPUs (AMD EPYC).", "r²SCAN single point with band energies, 2 runs (8 atoms): 11 s (75 k-points, bands at 8 k-points) and 16 s (128 k-points, bands at 2 k-points) on 4 vCPUs (AMD EPYC).", "Together these used 75 vCPU-minutes."]}}